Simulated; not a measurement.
{"formula": "MgNbIrZn", "space_group": "F-43m", "property": "spin–orbit splittings at the band edges", "method": {"name": "r²SCAN with spin–orbit coupling", "program": "dft", "known_error": "In our tests on 11 semiconductors with no atom heavier than tellurium, r²SCAN's split-off energies were typically 5% under the measured ones (in Carrier and Wei, arXiv:cond-mat/0403409), while its gaps are usually too narrow, and its spin splittings have had only one test against measurement (Sakano et al., arXiv:1205.3005)."}, "notes": ["The bands, and so the gap, were made self-consistent with spin–orbit coupling, with no atom moved.", "Coordinates of k are in the reciprocal axes of the conventional cell.", "The remaining notes are on the crystal's structure and ground state.", "In an intermetallic compound, boride, carbide or silicide of a transition metal, the gap in r²SCAN can be too wide as well as too narrow."], "caution": "Some of these results are doubtful; see the notes after them.", "structure": {"cell": {"a": 6.298}, "sites": [["Mg", "4a", 0, 0, 0], ["Nb", "4b", 0.5, 0.5, 0.5], ["Ir", "4c", 0.25, 0.25, 0.25], ["Zn", "4d", 0.75, 0.75, 0.75]], "relaxed_in": "r²SCAN", "starting_structure": "a calculated one from the Open Quantum Materials Database"}, "values": {"r²SCAN_gap_without_the_coupling_eV": 0.18, "r²SCAN_gap_with_the_coupling_eV": 0.15, "valence_top_at": "near k = (0.49, 0.49, 0.49)", "conduction_bottom_at": "near k = (1, 0.01, 0)", "valence_spin_splitting_meV": 10, "valence_spin_splitting_coefficient_α_eV_Å": 0.21, "conduction_spin_splitting_meV": 8, "conduction_spin_splitting_coefficient_α_eV_Å": 0.28}, "ground_state": {"method": "r²SCAN", "program": "dft", "energy_above_hull_meV_per_atom": 50, "magnetic_order": "none"}, "notes_on_the_results": {"notes": ["r²SCAN's gap with the coupling, 0.15 eV, is well under HSE06's with spin–orbit coupling, 0.39, which can make the spin splittings many times too large.", "Without the coupling, neither edge is a threefold level that lies clear of the other bands, so no split-off energy is given.", "Spins at the valence edge: the band's two branches lie 10 meV apart. The edge lies 0.024 Å⁻¹ from L, where time reversal makes them meet, and 1.3 meV higher than the band there. Near L they part by 2αk, with a linear coefficient α of 0.21 eV Å along [1 1 1] and next to nothing across it. The two branches carry next to no spin.", "Spins at the conduction edge: the band's two branches lie 7.7 meV apart. The edge lies 0.014 Å⁻¹ from X, where time reversal makes them meet, and 2.2 meV lower than the band there. Near X they part by 2αk, with a linear coefficient α of 0.28 eV Å across [1 0 0] and next to nothing along it. The spins turn the opposite way to k as k goes round the point, in Dresselhaus's pattern. Their component along any one axis makes up at most 50% of their squared length, with each direction of k weighted by its splitting squared. The points that are equivalent to it, or nearly, have other axes, and over them all the share is 33%. Rashba's pattern makes up 0% of the spins' squared length, with the same weights."]}, "run_times": {"this_property": ["r²SCAN+SOC single point with band energies (4 atoms, 6×6×6 k-mesh, with a search for the band edges over many further k-points): 10 s on 4 vCPUs (AMD EPYC)."]}}